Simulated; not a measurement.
{"formula": "Fr2TlEuF6", "space_group": "Fm-3m", "property": "effective masses", "method": {"name": "r²SCAN without spin–orbit coupling or phonons, as the bare bands' conductivity masses, averaged over each edge's carriers at 300 K", "program": "The DFT code and BoltzTraP2 26.3.1", "known_error": "We have no test on magnets or on bands as narrow as its electrons', whose masses depend strongly on the functional, and whose real carriers often hop as small polarons."}, "notes": ["The distance to the next band is the least at one k-point, among the states within 0.1 eV of the edge.", "The masses are averaged over magnetic domains.", "Spin–orbit coupling on its heavy atoms can change the masses markedly.", "The moments are held in their order, which a real crystal may have lost at 300 K. Another order, even of nearly the same energy, can halve or double a heavy mass.", "The remaining notes are on the crystal's structure and ground state.", "Nearly all the compounds of Fr from which the hull is built are copies of like elements' compounds, so a missing competing phase is likelier than usual.", "r²SCAN puts Eu's filled 4f levels too high, which narrows the gap of a compound of divalent Eu or closes it, and its volume can be 5% too small. It also binds trivalent Eu too weakly, by about 0.6 eV for each Eu atom beyond its usual error, in our test against measurement.", "Beside the open 4f shell of trivalent Ce, Eu or Yb, the gap in r²SCAN usually opens at the 4f levels, and was 4 to 8 times too narrow in our tests on five oxides.", "r²SCAN can choose the wrong magnetic order, or give one to a crystal that really has none."], "caution": "Some of these results are doubtful; see the notes after them.", "structure": {"cell": {"a": 9.778}, "sites": [["Fr", "8c", 0.25, 0.25, 0.25], ["Tl", "4a", 0, 0, 0], ["Eu", "4b", 0.5, 0.5, 0.5], ["F", "24e", 0.2725, 0, 0]], "relaxed_in": "r²SCAN", "starting_structure": "a guess, made by putting other elements into another crystal's structure, with its cell estimated from like compounds, by learned potentials and a fit to DFT's volumes"}, "values": {"electron_mass_mₑ": 15, "electron_density_of_states_mass_mₑ": 11, "effective_density_of_conduction_states_at_300_K_per_cm3": 8.8e+20, "distance_to_the_next_conduction_band_of_its_spin_eV": 3.73, "hole_mass_mₑ": 1.6, "hole_density_of_states_mass_mₑ": 1.7, "effective_density_of_valence_states_at_300_K_per_cm3": 5.4e+19, "distance_to_the_next_valence_band_of_its_spin_eV": 0.1}, "ground_state": {"method": "r²SCAN", "program": "dft", "energy_above_hull_meV_per_atom": 0, "magnetic_order": "antiferromagnetic", "kind_of_order_is_decided_in_this_method": false}, "notes_on_the_results": {"notes": ["The gap of these bands, 0.61 eV, is well under HSE06's, 3.15, so their edges may be other states than the real ones, or have other shapes.", "The magnetic cell is twice as large as the crystal's primitive cell. That folds the bands, so the next band can be the same one, brought from another wavevector.", "The remaining notes are on the crystal's structure and ground state.", "Its Eu has a moment of about 6 μB, which marks it as trivalent, or nearly so. The real trivalent ion has no moment in its ground state, since its orbital moment, which is left out here, cancels its spin. r²SCAN also puts its one empty majority-spin 4f level at or just above the Fermi level, which closes any real gap or makes it far too narrow.", "The magnetic order is undecided, since the lowest states are too close to rank with confidence.", "A distortion to a lower symmetry shifts atoms by up to 0.06 Å, which is averaged out in the structure that is given."]}, "run_times": {"this_property": ["r²SCAN single point with band energies, 5 runs (20 atoms, 96 k-points, spin-polarised): from 2.2 min (bands at 39 k-points) to 6.6 min (bands at 320 k-points) on 16 vCPUs (Intel Xeon), summing to 25 min.", "BoltzTraP2, band interpolation and Boltzmann transport (20 atoms, 8 bands, 362 irreducible k-points): 5 s on 4 vCPUs (AMD EPYC).", "Together these used 6.7 vCPU-hours."]}}